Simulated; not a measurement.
{"material": "amorphous Ge₂₆Si₅Se₆₉", "family": "selector and phase-change alloys", "design": {"base": "Se", "second": "Ge", "second_percent": 26, "third": "Si", "third_percent": 5, "fourth": null, "fourth_percent": 0}, "nominal_atomic_percent": {"Ge": 26.0, "Se": 69.0, "Si": 5.0}, "method": "One cell of this glass, which learned potentials quenched from the melt and DFT then relaxed. One cell's values scatter about the glass's. The melts were cooled under a load, which was chosen to bring six trial glasses near their measured densities. So fast a quench leaves more disorder than a real glass has, and the composition may really crystallise or unmix. VASP then calculated the cells in r²SCAN+rVV10 at one k-point, without spin. A cell counts as relaxed if no force is over 0.15 eV/Å. A learned potential proposes how the ions follow a strain or a field, and directions in which it slides are pinned. That can leave one cell's modulus a fifth too high. The moduli are Voigt's averages, an upper bound. Neighbours are counted within 0.4 Å of the sum of their covalent radii but not across four-membered rings, and their means are over the atoms. The mean bond length averages each kind of bond's median. The formation energy is from the elements' crystals and molecules, whose runs had their own cutoff and k-meshes, with no correction. The electrons' responses are plain r²SCAN's. The spectrum is of independent electrons on a finer mesh, with the empty bands raised by HSE06's shift. Tauc's line is fitted where α is 100,000 to 400,000 per cm. The index is at 1550 nm, from that spectrum alone. The index leaves out the defects' absorption, below the Tauc gap or under 0.25 eV in r²SCAN. A nearly gapless cell's index can be a fifth from the others'.", "check_against_measurements": {"summary": "Against measurements on chalcogenide films and glasses, this method's mean error, and its root-mean-square error in a change, were: density 3% low and 4% (32 cases, and 1 with no value); Young's modulus 14% low and 20% (32 cases); index 7% high and 11% (18 cases); dielectric constant κ 4% high and 24% (8 cases, and 2 with no value); Tauc gap 22% low and 29% (27 cases). Over amorphous materials of all sorts, they were 1% high and 2% for 50 bond lengths, and 1% high and 13% for 53 coordination numbers. Between like materials the Tauc gap did no better than predicting no change. There were too few cases to judge dielectric constant κ. No formation energy or thermal conductivity was compared.", "properties": {"density": {"bar": "met", "least_change_taken_as_resolved": "10%"}, "Young's modulus": {"bar": "missed, with an error in a change of 20%, against a bar of 13% and 44% for predicting no change", "least_change_taken_as_resolved": "22%"}, "refractive index": {"bar": "missed, with an error in a change of 11%, against a bar of 3.5% and 22% for predicting no change", "least_change_taken_as_resolved": "13%"}, "mean bond length": {"bar": "missed, with an error in a change of 2.7% among films, against a bar of 2% and 22% for predicting no change", "least_change_taken_as_resolved": "4%"}, "mean coordination number": {"bar": "missed, with an error in a change of 13% (15% among films), against a bar of 10% and 69% for predicting no change", "least_change_taken_as_resolved": "17%"}}, "failed": {"Tauc gap, between like materials": "an error in a change of 29%, against a bar of 9% and 24% for predicting no change"}}, "atoms_in_the_cell": {"Ge": 26, "Se": 69, "Si": 5}, "density_g_per_cm3": 3.967, "youngs_modulus_gpa": 14.319, "mean_coordination": 2.62, "mean_bond_length_angstrom": 2.366, "formation_energy_ev_per_atom": -0.214, "static_dielectric_constant": 7.656, "refractive_index": 2.395, "tauc_gap_ev": 1.66, "bulk_modulus_gpa": 9.333, "shear_modulus_gpa": 5.754, "electronic_dielectric_constant": 5.677, "hse06_gap_between_levels_at_gamma_ev": 1.198, "failures": [], "structure_from_the_learned_potential": {"cubic_cell_side_angstrom": 14.615, "positions_angstrom": {"Ge": [[12.138, 3.484, 11.464], [12.317, 10.159, 8.875], [13.955, 4.627, 8.618], [8.679, 0.134, 6.874], [10.112, 11.021, 6.099], [1.801, 7.571, 0.937], [5.073, 7.492, 7.415], [2.126, 3.564, 11.485], [4.571, 0.511, 4.637], [8.528, 7.48, 11.71], [2.448, 13.027, 14.144], [14.555, 10.695, 0.854], [7.487, 0.366, 10.307], [5.355, 8.801, 10.217], [3.228, 4.565, 14.168], [10.42, 0.711, 12.615], [9.807, 14.248, 1.627], [3.966, 3.383, 5.434], [6.899, 0.195, 1.303], [0.987, 9.116, 4.06], [4.025, 1.418, 0.716], [0.475, 11.552, 6.9], [13.512, 6.359, 3.187], [12.317, 13.464, 7.459], [6.458, 12.143, 5.78], [11.78, 6.923, 10.234]], "Se": [[9.342, 9.441, 4.271], [13.5, 1.785, 12.475], [7.207, 5.206, 2.712], [5.697, 10.447, 4.322], [11.217, 12.244, 9.185], [3.596, 9.335, 11.724], [10.998, 0.631, 6.596], [8.007, 13.653, 4.847], [5.998, 1.307, 14.05], [3.743, 3.561, 1.644], [2.123, 10.612, 5.492], [9.916, 2.996, 12.135], [7.704, 10.653, 7.256], [2.475, 1.617, 4.798], [2.082, 0.78, 14.21], [1.805, 1.755, 10.014], [6.977, 7.177, 6.024], [9.062, 4.92, 4.15], [12.984, 6.696, 8.149], [9.522, 6.352, 9.847], [11.397, 0.518, 0.152], [4.614, 13.535, 6.423], [14.559, 7.248, 5.124], [0.491, 5.696, 1.549], [4.548, 9.686, 8.142], [3.013, 6.732, 6.459], [0.552, 3.602, 6.819], [12.505, 4.239, 3.588], [1.539, 12.279, 1.568], [5.404, 6.512, 9.589], [8.04, 12.803, 0.922], [8.42, 14.113, 12.34], [7.561, 2.204, 7.282], [4.281, 3.293, 7.799], [5.973, 2.429, 4.556], [11.23, 12.923, 2.977], [12.328, 3.031, 9.15], [8.132, 13.37, 8.707], [11.081, 11.217, 1.354], [1.446, 13.646, 7.435], [4.888, 12.441, 10.014], [7.465, 9.527, 11.057], [10.123, 4.565, 0.541], [4.365, 3.76, 12.224], [4.665, 12.257, 13.849], [4.688, 14.218, 2.352], [7.324, 5.804, 12.895], [12.816, 5.677, 12.005], [3.711, 6.841, 14.32], [11.556, 7.442, 2.439], [12.102, 9.126, 11.023], [13.708, 9.984, 2.945], [2.885, 8.618, 2.741], [5.095, 0.135, 10.543], [7.726, 7.267, 1.731], [8.33, 2.454, 9.508], [0.723, 9.005, 14.016], [12.682, 11.64, 14.326], [3.625, 5.562, 4.548], [12.327, 0.078, 11.31], [0.971, 4.117, 13.461], [1.584, 5.256, 9.786], [1.569, 12.339, 12.065], [9.957, 8.08, 13.522], [11.117, 9.027, 7.214], [14.159, 14.535, 8.534], [13.132, 12.116, 5.688], [0.09, 10.212, 8.795], [8.506, 1.475, 2.444]], "Si": [[2.131, 3.396, 8.435], [7.415, 9.313, 5.369], [3.75, 11.611, 11.851], [10.717, 5.317, 2.619], [8.827, 6.366, 14.544]]}}, "structure_relaxed_by_dft": {"cubic_cell_side_angstrom": 14.628, "positions_angstrom": {"Ge": [[11.635, 3.471, 11.206], [12.387, 10.063, 8.754], [13.818, 4.288, 9.128], [8.686, 0.099, 6.965], [10.178, 11.066, 6.041], [1.898, 7.53, 1.082], [5.198, 7.479, 7.361], [2.371, 3.909, 11.444], [4.528, 0.526, 4.662], [8.605, 7.603, 11.686], [2.429, 13.005, 14.123], [14.622, 10.634, 0.882], [7.35, 0.275, 10.354], [5.443, 8.825, 10.184], [3.258, 4.539, 14.294], [10.232, 0.617, 12.566], [9.832, 14.171, 1.566], [3.971, 3.408, 5.459], [6.88, 0.062, 1.309], [1.031, 9.198, 4.151], [3.974, 1.341, 0.761], [0.552, 11.659, 6.938], [13.589, 6.424, 3.335], [12.368, 13.519, 7.527], [6.467, 12.177, 5.761], [11.81, 6.901, 10.155]], "Se": [[9.356, 9.542, 4.156], [13.23, 1.888, 12.086], [7.279, 5.189, 2.6], [5.72, 10.509, 4.258], [11.26, 12.143, 9.116], [3.56, 9.224, 11.609], [10.988, 0.577, 6.571], [8.01, 13.712, 4.882], [5.949, 1.21, 14.101], [3.592, 3.442, 1.754], [2.183, 10.81, 5.446], [9.558, 2.879, 12.295], [7.733, 10.657, 7.193], [2.452, 1.615, 4.929], [2.074, 0.741, 14.173], [1.952, 2.055, 10.082], [7.0, 7.196, 5.832], [9.102, 4.854, 4.082], [13.101, 6.504, 8.257], [9.48, 6.623, 9.715], [11.384, 0.324, 0.008], [4.608, 13.539, 6.432], [14.594, 7.381, 5.275], [0.564, 5.686, 1.737], [4.583, 9.646, 8.097], [3.103, 6.738, 6.476], [0.544, 3.722, 6.952], [12.568, 4.291, 3.698], [1.521, 12.306, 1.561], [5.759, 6.569, 9.524], [8.048, 12.678, 0.983], [8.253, 13.964, 12.375], [7.483, 2.095, 7.365], [4.338, 3.428, 7.772], [5.958, 2.404, 4.514], [11.289, 12.886, 2.939], [11.477, 3.265, 8.914], [8.206, 13.318, 8.802], [11.136, 11.163, 1.332], [1.452, 13.772, 7.571], [4.776, 12.355, 9.996], [7.401, 9.648, 11.254], [10.262, 4.637, 0.52], [4.528, 3.732, 12.469], [4.63, 12.178, 13.812], [4.664, 14.155, 2.373], [7.483, 5.845, 12.878], [12.437, 5.554, 12.037], [3.87, 6.782, 14.609], [11.623, 7.475, 2.54], [12.151, 9.13, 10.935], [13.752, 9.993, 2.987], [2.933, 8.685, 2.846], [4.952, 0.045, 10.469], [7.83, 7.293, 1.715], [8.198, 2.377, 9.632], [0.811, 8.914, 14.119], [12.755, 11.544, 14.318], [3.641, 5.581, 4.54], [12.078, 0.051, 11.148], [1.07, 4.318, 13.386], [2.153, 5.608, 9.833], [1.51, 12.225, 12.089], [10.042, 8.204, 13.513], [11.224, 9.043, 6.988], [14.168, 14.589, 8.695], [13.246, 12.267, 5.716], [0.149, 10.169, 8.704], [8.514, 1.41, 2.33]], "Si": [[2.167, 3.727, 8.473], [7.45, 9.357, 5.277], [3.689, 11.487, 11.839], [10.813, 5.325, 2.637], [8.956, 6.445, 14.527]]}}, "run_times": ["melt and quench on a learned NEP in LAMMPS, and an anneal on PET-MAD-S 1.6, 6 runs (100 atoms): 707 to 730 s each on 4 vCPUs (Intel Xeon).", "r²SCAN+rVV10 relaxation in VASP, 6 runs (100 atoms): 490 to 1,233 s each on 16 vCPUs (AMD EPYC, Intel Xeon).", "r²SCAN response to a field in VASP, 4 runs (100 atoms): 1,312 to 2,384 s each on 16 vCPUs (AMD EPYC, Intel Xeon).", "r²SCAN+rVV10 force constants in VASP, 4 runs (100 atoms): 502 to 695 s each on 16 vCPUs (AMD EPYC, Intel Xeon).", "r²SCAN+rVV10 elastic constants in VASP, 6 runs (100 atoms): 730 to 1,146 s each on 16 vCPUs (AMD EPYC, Intel Xeon).", "HSE06 levels in VASP, 4 runs (100 atoms): 155 to 227 s each on 16 vCPUs (AMD EPYC, Intel Xeon).", "r²SCAN optical spectrum in VASP, 4 runs (100 atoms): 433 to 689 s each on 16 vCPUs (AMD EPYC, Intel Xeon)."]}